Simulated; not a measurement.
{"formula": "SrAgTe2Se4", "space_group": "I-42m", "property": "orbital make-up of the electronic states", "method": {"name": "r²SCAN+rVV10, with Löwdin's projections of the states", "program": "our DFT code", "known_error": "In our tests on 61 crystals, our DFT code and VASP agreed within 0.05 eV on a centre and 1 point on a share nine times in ten, but another choice of orbitals often changes a share by 10 to 60% of itself, and typically moves a centre by 0.1 eV, or by 0.3 for an early metal's d and 0.7 for a metal's p."}, "notes": ["Our DFT code projects the states on free atoms' orbitals, made orthogonal by Löwdin's method, and our own script averages over energy, so counts and shares are approximate.", "A shell's centre is the mean energy of the middle 80% of its filled states, over all its element's atoms, and its marks are the means around their 10% and 90% points. Its count includes its share of the bonds, so a formally empty shell has one too.", "Energies are from the Fermi level, and states are counted down to −12 eV, or −17 for Te 5s, Te 5p and Se 4p. A shell may have gaps between its marks, so its centre is a mean and needn't be a level. Weight in a distant band can pull a mark far out, and the centre too.", "Densities of states are of both spins, and are converged to about 5%, except beside narrow peaks and in dips. Those at the Fermi level are averaged over about 0.1 eV, so beside a steep edge they take in its tail.", "The rest of the states lies in shells that aren't named, such as most elements' outer s, or in no orbital, as between the atoms. Most metals' empty p shells aren't projected on, so their neighbours' counts and shares take in part of that weight.", "The empty d shell of Sr is projected on for the shares, and not for the counts.", "The d shell of Sr is wide enough to take in part of the neighbours' states, so its weight at the Fermi level can be too high.", "These states are calculated without spin–orbit coupling, which would split Se 4p and Te 5p."], "values": {"filled_shells": {"Ag 4d": {"electrons_per_atom": 9.8, "centre_eV": -3.68, "lower_mark_eV": -4.6, "upper_mark_eV": -1.8}, "Te 5s": {"electrons_per_atom": 1.9, "centre_eV": -11.51, "lower_mark_eV": -14.3, "upper_mark_eV": -5.5}, "Te 5p": {"electrons_per_atom": 3.7, "centre_eV": -3.62, "lower_mark_eV": null, "upper_mark_eV": -0.8}, "Se 4p": {"electrons_per_atom": 4.7, "centre_eV": -2.79, "lower_mark_eV": -5.6, "upper_mark_eV": -0.8}}, "states_at_the_fermi_level_per_eV_per_atom": 0.28, "mean_states_per_eV_per_atom_in_ranges_from_the_fermi_level": {"−1.5 to 0 eV": 0.64, "−0.3 to 0 eV": 0.27, "0 to 0.3 eV": 0.35, "0 to 1.5 eV": 0.26}, "shares_at_the_fermi_level_percent": {"Te 5p": 53, "Se 4p": 36, "Ag 4d": 3, "Te 5s": 1, "Sr 4d": 1, "the rest": 6}, "states_at_the_fermi_level_per_eV_per_atom_of_its_element": {"Ag 4d": 0.058, "Sr 4d": 0.024, "Te 5s": 0.016, "Te 5p": 0.6, "Se 4p": 0.21}}, "structure": {"cell": {"a": 7.566, "c": 7.475}, "sites": [["Ag", "2a", 0, 0, 0], ["Sr", "2b", 0, 0, 0.5], ["Te", "4d", 0, 0.5, 0.25], ["Se", "8i", 0.2118, 0.2118, 0.1855]], "relaxed_in": "r²SCAN+rVV10", "starting_structure": "a calculated one from the Alexandria database"}, "ground_state": {"method": "r²SCAN+rVV10", "program": "our DFT code", "energy_above_hull_meV_per_atom": 87, "magnetic_order": "none"}, "notes_on_the_results": {"notes": ["Part of Te 5p lies far down, among the s bands, which pull its lower mark down to −8.5 eV, so that isn't given as a value.", "Within 1.5 eV of the Fermi level the density of states, per eV and atom and averaged over about 0.1 eV, is highest (0.94) at −1.30 eV. Within 1.5 eV of the Fermi level it is lowest (0.17) at the upper end of that range."]}, "run_times": {"this_property": ["Our DFT code, r²SCAN+rVV10 single point with density of states, 2 runs (8 atoms, 7×7×7 k-mesh, 13×13×13 k-mesh for the density of states): 30 to 33 s each on 16 vCPUs (AMD EPYC).", "Of these, the runs added for the analysis of the shells (methods run: r²SCAN+rVV10) used 8.8 vCPU-minutes.", "Of these, the runs added for the analysis of the Fermi level (methods run: r²SCAN+rVV10) used 8.0 vCPU-minutes.", "A calculation may also rest on runs that weren't added for it."]}}